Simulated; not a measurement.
{"formula": "Tl5S2I", "space_group": "I4/mcm", "property": "relaxed structure and formation energy", "method": {"name": "r²SCAN+rVV10", "program": "our DFT code"}, "notes": ["A learned potential took the relaxation's first steps, and DFT finished it. No distortion of lower symmetry was looked for, except any that an order of spins or orbitals brings, so the crystal may be unstable against one.", "The values with spin–orbit coupling rest on a further run, with no atom moved. All the others leave it out. In our tests on six compounds, our DFT code and VASP differed by 0.01 eV per atom on average in the coupling's effect on the formation energy.", "The hull is built from a list of measured and predicted phases of these elements, in the same method. Most of those were relaxed by a learned potential and then loosely by DFT, which in a few left the potential's cell as it was.", "Without spin–orbit coupling, which lowers free atoms of Tl, Pb, Bi and Po, the cohesive energy is too high.", "A label such as Tl1 counts that element's sites, in the structure's order.", "Our list of phases has no other structure of this formula, so none was compared.", "Without spin–orbit coupling, a narrow gap in r²SCAN+rVV10 of a compound of Sb, Te, Hg or Tl can be too wide as well as too narrow.", "With spin–orbit coupling a gap in r²SCAN+rVV10 is usually too narrow, so it needn't be nearer the real one than the gap without."], "structure": {"cell": {"a": 8.456, "c": 13.659}, "sites": [["Tl", "4c", 0, 0, 0], ["Tl", "16l", 0.1433, 0.6433, 0.1342], ["S", "8h", 0.3365, 0.8365, 0], ["I", "4a", 0, 0, 0.25]], "relaxed_in": "r²SCAN+rVV10", "before_relaxation": {"source": "a calculated one, made by putting other elements into a structure from the Materials Project or the Crystallography Open Database and relaxing it with the learned potential PET-OMat", "space_group": "I4/mcm", "cell": {"a": 8.626, "c": 14.347}, "sites": [["Tl", "4c", 0, 0, 0], ["Tl", "16l", 0.1437, 0.6437, 0.1283], ["S", "8h", 0.3349, 0.8349, 0], ["I", "4a", 0, 0, 0.25]]}}, "values": {"formation_energy_eV_per_atom": -0.48, "energy_above_hull_meV_per_atom": 18, "cohesive_energy_eV_per_atom": 2.9, "band_gap_eV": 0.97, "gap_is_direct": true, "least_direct_gap_eV": 0.97, "density_g_per_cm3": 8.25, "volume_Å3_per_atom": 30.52, "magnetic_order": "none", "formation_energy_with_spin_orbit_eV_per_atom": -0.4, "band_gap_with_spin_orbit_eV": 0.79, "least_direct_gap_with_spin_orbit_eV": 0.8, "dimensions_of_bonding": 3, "is_polar": false, "nearest_neighbours_Å": {"Tl–S": 2.95, "Tl–I": 3.41}, "neighbours": {"Tl1": "4 S at 3.16 Å, 2 I at 3.41 Å and 8 Tl at 3.73 Å [TlS₄I₂ octahedron]", "Tl2": "3 S (1 at 2.95 and 2 at 3.18 Å), 4 Tl (1 at 3.43, 1 at 3.67 and 2 at 3.73 Å) and 2 I at 3.62 Å", "S": "8 Tl (2 at 2.95, 2 at 3.16 and 4 at 3.18 Å)", "I": "10 Tl (2 at 3.41 and 8 at 3.62 Å)"}, "lowest_mixture_of_other_formulas": [{"formula": "Tl2S", "space_group": "P3", "share_of_atoms": 0.656, "formation_energy_eV_per_atom": -0.418, "structure_is_from": "the Materials Project"}, {"formula": "Tl6SI4", "space_group": "P4/mnc", "share_of_atoms": 0.344, "formation_energy_eV_per_atom": -0.652, "structure_is_from": "the Materials Project"}], "energy_above_that_mixture_meV_per_atom": 18}, "notes_on_the_results": {"notes": ["Through its 4 S and 2 I, Tl1 shares faces with 8 Tl, and corners with 22 Tl (Tl–S/I–Tl 116 to 180°). Through its 3 S and 2 I, Tl2 shares faces with 3 Tl, edges with 7 Tl, and corners with 16 Tl (Tl–I/S–Tl 67 to 147°).", "The formation energy is relative to hcp Tl, orthorhombic S₈ and solid I₂.", "The relaxed crystal is itself among the listed phases, one built by analogy with a form of Tl₅Se₂I.", "No moments survive from a start with parallel spins.", "The band gap is direct, at Γ. The valence bands are as high at the zone-boundary point k = (0.5, 0.5, 0), to within 0.01 eV. Here k is in the reciprocal axes of the conventional cell."], "on_the_method": {"known_error": "On compounds with a large volume per atom in our tests, it missed measured formation enthalpies by 0.06 eV per atom and volumes by 1.7% on average. Its competing phases and elements may have used any of our builds. Put on one zero, their energies agreed within 0.13 meV per atom in nine of ten, but about one magnetic run in fifty ended in another state."}}, "run_times": {"relaxation_and_ground_state": ["The learned potential PET-MAD, first guess at the structure, which DFT may not use (16 atoms): 8 s on 4 vCPUs (AMD EPYC).", "Our DFT code, r²SCAN+rVV10 single point, 2 runs (16 atoms): 16 s (3×3×3 k-mesh) and 17 s (16 k-points, spin-polarised) on 4 vCPUs (Intel Xeon).", "Our DFT code, r²SCAN+rVV10 relaxation (16 atoms, 16 k-points, 6 steps): 25 s on 4 vCPUs (Intel Xeon).", "Our DFT code, r²SCAN+rVV10 relaxation, 2 runs (16 atoms, 75 k-points): 10 s (2 steps) and 16 s (4 steps) on 16 vCPUs (Intel Xeon).", "Our DFT code, r²SCAN+rVV10 single point with band energies, 3 runs (16 atoms, 75 k-points): from 11 s (bands at 14 k-points) to 19 s (bands at 49 k-points) on 16 vCPUs (Intel Xeon), summing to 43 s.", "Our DFT code, r²SCAN+rVV10+SOC single point with band energies, 2 runs (16 atoms, 3×3×3 k-mesh): 7 s (with a search for the band edges over many further k-points) and 23 s (bands at 8 k-points) on 16 vCPUs.", "Together these used 31 vCPU-minutes."]}}